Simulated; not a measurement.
{"formula": "NdMnAsO", "space_group": "P4/nmm", "property": "magnetic ground state among collinear orders", "method": {"name": "r²SCAN", "program": "our DFT code", "known_error": "On insulators without a U in our tests, it told rightly whether a magnet has a net moment or is an antiferromagnet in 124 of 135, missed measured ordered moments by 0.4 μB on average, and gave an order to 9 of 22 that really have none. Its competing phases and elements may have used one too. Put on one zero, their energies agreed within 0.13 meV per atom in nine of ten, but about one magnetic run in fifty ended in another state."}, "notes": ["The moments are spins alone, and a site's is that within a sphere whose radius is about 0.4 of its atom's shortest bond.", "Nd is calculated as trivalent, with its 4f electrons held in the core, so their moment and levels are left out. Its PAW file is pslibrary's, regenerated with an added f projector that was set by agreement with VASP."], "caution": "Some of these results are doubtful; see the notes after them.", "values": {"magnetic_order_without_4f_moments": "antiferromagnetic", "kind_of_order_is_decided_in_this_method": true, "net_moment_without_4f_moments_μB_per_formula_unit": 0.0, "site_moments_without_4f_moments_μB": {"Mn": [3.87, -3.87]}, "list_of_orders": [{"order": "the ground state's order (spins opposed in all of the Mn–Mn pairs at 2.90 Å, none at 4.10 Å and none at 9.01 Å)", "energy_meV_per_magnetic_atom": -463}, {"order": "spins opposed in all of the Mn–Mn pairs at 2.90 Å, none at 4.10 Å and all at 9.01 Å", "energy_meV_per_magnetic_atom": -463}, {"order": "spins opposed in half of the Mn–Mn pairs at 2.90 Å, all at 4.10 Å and all at 9.01 Å", "energy_meV_per_magnetic_atom": -359}, {"order": "spins opposed in half of the Mn–Mn pairs at 2.90 Å, all at 4.10 Å and none at 9.01 Å", "energy_meV_per_magnetic_atom": -359}, {"order": "parallel spins", "energy_meV_per_magnetic_atom": 0}]}, "structure": {"origin_choice": 2, "cell": {"a": 4.066, "c": 8.962}, "sites": [["Nd", "2c", 0.25, 0.25, 0.3698], ["Mn", "2a", 0.75, 0.25, 0], ["As", "2c", 0.25, 0.25, 0.8308], ["O", "2b", 0.75, 0.25, 0.5]], "relaxed_in": "r²SCAN", "starting_structure": "a calculated one from the Materials Project"}, "measured": ["The measured magnetic order of its Nd atoms is antiferromagnetic, with k = (0, 0, 0), at 2 K, by neutron diffraction, on a polycrystal (Emery et al., arXiv:1207.0961, 2012). The calculation holds the 4f electrons of Nd in the core, and so leaves out their moments. Where those moments order, they can change the other spins' order too, so the calculated order may be one that the real crystal has only when it is warmer.", "The measured ordered moment of its Mn atoms is 3.72 μB, at 1.6 K, by neutron diffraction, on a powder (Marcinkova et al., arXiv:1010.6145, 2010).", "The measured ordered moment of its Nd atoms is 1.94 μB, at 1.6 K, by neutron diffraction, on a powder (Marcinkova et al., arXiv:1010.6145, 2010). The calculation holds the 4f electrons of Nd in the core, and so leaves out their moments.", "A real order can be non-collinear, or repeat over a longer distance than any of the few arrangements that are calculated.", "An ordered moment that is measured by neutrons includes the orbital part, and in an antiferromagnet is lowered by zero-point fluctuations of the spins, while a calculated one is the spin within a sphere."], "ground_state": {"method": "r²SCAN", "program": "our DFT code", "energy_above_hull_meV_per_atom": 0}, "notes_on_the_results": {"notes": ["By their coarse meshes of k-points, the list's energies can be several meV off.", "Spins are opposed in all of the Mn–Mn pairs at 2.87 Å and in none at 4.07 Å. The spins form alternating (100) layers, 2.0 Å apart.", "This is the lowest state found from nine collinear starts. The list's distances and energies, per Mn, are from rougher runs with fewer k-points, on the structure relaxed from parallel spins. With the two compared states relaxed and with the full k-points, this state lies 487 meV per Mn below parallel spins. The list leaves out further states, from −291 up. In the list, the state at 0 is a metal.", "Without a U, the gap in r²SCAN of a compound with moments on an open d shell can be several times too narrow."]}}